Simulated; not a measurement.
{"formula": "AlPSe3S", "space_group": "P1", "property": "piezoelectric response", "method": {"name": "r²SCAN+rVV10, from the Berry phases and stresses of strained cells, the Born charges and the vibrations at Γ, at 0 K, with the response to a field in r²SCAN", "program": "dft", "known_error": "In our tests of r²SCAN on three crystals like wurtzite, d₃₃ was 2 to 20% from the measured one, and a soft crystal's coefficients, or those whose electrons' and atoms' parts largely cancel, can be much further off."}, "notes": ["The coefficients are the independent ones of one domain, in Voigt's notation, with x along a and y in the plane of a and b. e is for a held strain, and d for a free crystal. Both change sign in the inverted crystal.", "The remaining notes are on the crystal's structure and ground state.", "The gap in r²SCAN+rVV10 is typically 20 to 30% too narrow, by our tests."], "caution": "Some of these results are doubtful; see the notes after them.", "values": {"largest_longitudinal_e_C_per_m2": 0.13, "largest_longitudinal_d_pC_per_N": 3.1, "largest_shear_d_pC_per_N": 10.5, "size_of_hydrostatic_d_pC_per_N": 2.0, "largest_longitudinal_g_mV_m_per_N": 44.3, "largest_thickness_coupling_k2_percent": 0.3, "largest_shear_thickness_coupling_k2_percent": 1.0, "largest_clamped_film_e31f_C_per_m2": 0.21, "largest_harvesting_figure_GPa": 0.6, "e_C_per_m2": {"e11": 0.06, "e12": 0.05, "e13": 0.02, "e14": -0.02, "e15": 0.04, "e16": 0.02, "e21": -0.04, "e22": 0.02, "e23": -0.01, "e24": 0.03, "e25": -0.04, "e26": 0.01, "e31": -0.11, "e32": 0.14, "e33": 0.04, "e34": 0.02, "e35": 0.03, "e36": 0.14}, "d_pC_per_N": {"d11": 2.0, "d12": 2.1, "d13": -2.1, "d14": -0.8, "d15": 1.4, "d16": 1.0, "d21": -0.6, "d22": 0.6, "d23": -0.2, "d24": 0.8, "d25": -1.1, "d26": 0.2, "d31": -3.3, "d32": 2.0, "d33": 1.8, "d34": 0.6, "d35": 1.7, "d36": 8.9}}, "structure": {"cell": {"a": 5.7, "b": 5.774, "c": 6.051, "alpha": 61.62, "beta": 62.75, "gamma": 89.98}, "sites": [["Al", "1a", 0, 0, 0], ["P", "1a", 0.7588, 0.2481, 0.5092], ["Se", "1a", 0.1212, 0.1493, 0.2516], ["Se", "1a", 0.4078, 0.8826, 0.7619], ["Se", "1a", 0.6384, 0.5944, 0.2527], ["S", "1a", 0.8559, 0.345, 0.7494]], "relaxed_in": "r²SCAN+rVV10", "starting_structure": "a calculated one from the Open Quantum Materials Database"}, "ground_state": {"method": "r²SCAN+rVV10", "program": "dft", "energy_above_hull_meV_per_atom": 10, "magnetic_order": "none"}, "notes_on_the_results": {"notes": ["Elastic constants, with the atoms free and no field: C₁₁ = 50.9, C₁₂ = 4.0, C₁₃ = 27.0, C₂₂ = 43.8, C₂₃ = 25.6, C₃₃ = 43.7, C₄₄ = 28.9, C₅₅ = 30.6 and C₆₆ = 15.2 GPa, among others.", "The longitudinal e is largest in size along (x, y, z) = (0.36, 0.71, 0.60), at +0.13 C/m². Of that, −0.36 comes from the electrons with the atoms held, and +0.49 from the atoms' shifts, to which the vibration at 510 cm⁻¹ (57% P and 38% S, by kinetic energy) gives +0.27.", "A plate's most nearly longitudinal thickness vibration has a coupling k² of up to 0.3%, with the plate's normal along (x, y, z) = (0.33, 0.68, 0.65). Along it, the static permittivity with the cell held is 7.9, and the stiffness against stretching is 62 GPa. A shear thickness vibration's k² is up to 1.0%, with the normal along (x, y, z) = (−0.66, 0.29, 0.70). Its motion is along (x, y, z) = (0.60, −0.38, 0.71), with an e of 0.08 C/m² in size and a stiffness at zero field of 8.8 GPa. The static permittivity along that normal is 8.3.", "In a film that its substrate holds in the plane, the transverse coefficient e₃₁,f, which is the charge on its faces for a stretch in the plane, is up to 0.21 C/m² in size, with the film's normal along (x, y, z) = (−0.33, 0.22, 0.92). With that normal, e₃₁,f is −0.21 C/m² for a stretch along (x, y, z) = (0.84, −0.37, 0.39), against +0.13 for one across that. Of the −0.21, +0.31 comes from the electrons with the atoms held, and −0.52 from the atoms' shifts, to which the vibration at 310 cm⁻¹ (63% Al and 24% Se, by kinetic energy) gives −0.42. The harvesting figure e₃₁,f²/ε is up to 0.60 GPa, with the normal along (x, y, z) = (−0.34, 0.23, 0.91), where the film's relative permittivity is 8.6.", "In size, the largest longitudinal d is 3.1 pC/N, along (x, y, z) = (0.46, 0.70, 0.54). The largest voltage coefficient g of a plate with electrodes on its faces, which is d over the free crystal's permittivity, both along its normal, is 44.3 mV m/N, along (x, y, z) = (0.48, 0.72, 0.50). The largest shear coefficient of any cut is 10.5 pC/N in size, with the field along (x, y, z) = (0.06, −0.05, 1.00), and the shear in the plane normal to the field. The hydrostatic coefficient, which is the polarisation that an equal pressure on all sides gives, is 2.0 pC/N in size.", "The electrons' and the atoms' parts largely cancel, so e and the figures that follow from it are rough."]}, "run_times": {"this_property": ["r²SCAN+rVV10 finite-difference Γ-point phonons with their ground state (6 atoms, 5×5×5 k-mesh): 57 s on 16 vCPUs (AMD EPYC).", "r²SCAN DFPT permittivity and Born charges with their ground state (6 atoms, 5×5×5 k-mesh, further k-points of its own for the field's response): 12 s on 16 vCPUs (AMD EPYC).", "r²SCAN+rVV10 single point with Berry-phase polarisation, 13 runs (6 atoms, 100 k-points): 15 to 25 s each on 4 vCPUs (Intel Xeon), summing to 4.5 min.", "Together these used 36 vCPU-minutes."]}}